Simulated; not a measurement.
{"series": "The ions of MnOₙ, in the gas", "what_changes": "the number of O ligands, n", "about": "These values are gathered from the members' own records, and the series may have further members that aren't given here. A pair of members is compared in the methods that have both. The methods disagree on it if two put it in opposite orders, each by more than any stated margin, and it's otherwise too close to tell if one is within that margin. Signs are counted likewise. A percentage is null where the mean size is within the margin. Agreement between methods doesn't show that they're right.", "quantities": [{"quantity": "the vertical ionisation energy, in eV", "methods_and_checks": ["Single points in PySCF, in a triple-zeta basis with diffuse functions (quadruple zeta for CCSD(T)), on ωB97X-D3(BJ) structures, with a shared spin–orbit shift and, unless the value is vertical, zero-point energy. A member may never have been made. The check that follows covers only the members that are marked as within it. On 24 measured vertical ionisation energies of transition metals' compounds (d⁰ and d¹⁰ halides and oxides, metallocenes and two carbonyls), ωB97M-V is off by a mean of 0.22 eV (2.3%), which passes the limit of 5% that was set beforehand, as do its trends."], "members": [{"member": "MnO", "note": "It's within the check. In ωB97M-V, MnO⁺ at the neutral's structure is a mixture of spins (⟨S²⟩ is 6.64, against 6.00 for a pure quintet), and no energy is corrected for that.", "ωB97M-V": 8.66, "PBE0-D3(BJ)": 8.78, "r²SCAN-D4": 9.0, "B2GP-PLYP-D3(BJ)": 8.59, "CCSD(T)": 8.8}, {"member": "MnO2", "note": "It's within the check. The double hybrid lies 1.04 eV outside the other functionals' range for this value. Either side may be wrong, as where one determinant describes a species badly. In ωB97M-V, MnO2⁺ at the neutral's structure is a mixture of spins (⟨S²⟩ is 2.29, against 2.00 for a pure triplet), and no energy is corrected for that. Its own record has more doubts.", "ωB97M-V": 10.46, "PBE0-D3(BJ)": 10.41, "r²SCAN-D4": 10.13, "B2GP-PLYP-D3(BJ)": 11.5, "CCSD(T)": 10.64}, {"member": "MnO3", "note": "It's within the check. The double hybrid lies 4.25 eV outside the other functionals' range for this value. Either side may be wrong, as where one determinant describes a species badly. In the reference determinant of CCSD(T), MnO3⁺ at the neutral's structure is a mixture of spins (⟨S²⟩ is 1.43, against 0.00 for a pure singlet), which makes CCSD(T) and B2GP-PLYP-D3(BJ) less sure. Its own record has more doubts.", "ωB97M-V": 12.32, "PBE0-D3(BJ)": 12.31, "r²SCAN-D4": 11.84, "B2GP-PLYP-D3(BJ)": 16.56, "CCSD(T)": 12.03}], "agreement": {"margin": 0.05, "all methods": {"on_each_member's_sign": {"agree": 3, "disagree": 0}, "on_each_pair's_order": {"agree": 3, "disagree": 0}}, "PBE0-D3(BJ) against ωB97M-V": {"on_each_member's_sign": {"agree": 3, "disagree": 0}, "on_each_pair's_order": {"agree": 3, "disagree": 0}, "mean_difference": 0.02, "mean_absolute_difference_as_percent_of_the_mean_size": 0.6, "mean_absolute_difference_in_changes_between_members_as_percent_of_their_mean_size": 4.6}, "r²SCAN-D4 against ωB97M-V": {"on_each_member's_sign": {"agree": 3, "disagree": 0}, "on_each_pair's_order": {"agree": 3, "disagree": 0}, "mean_difference": -0.157, "mean_absolute_difference_as_percent_of_the_mean_size": 3.7, "mean_absolute_difference_in_changes_between_members_as_percent_of_their_mean_size": 22.4}, "B2GP-PLYP-D3(BJ) against ωB97M-V": {"on_each_member's_sign": {"agree": 3, "disagree": 0}, "on_each_pair's_order": {"agree": 3, "disagree": 0}, "mean_difference": 1.74, "mean_absolute_difference_as_percent_of_the_mean_size": 17.0, "mean_absolute_difference_in_changes_between_members_as_percent_of_their_mean_size": 117.8}, "CCSD(T) against ωB97M-V": {"on_each_member's_sign": {"agree": 3, "disagree": 0}, "on_each_pair's_order": {"agree": 3, "disagree": 0}, "mean_difference": 0.01, "mean_absolute_difference_as_percent_of_the_mean_size": 1.9, "mean_absolute_difference_in_changes_between_members_as_percent_of_their_mean_size": 12.8}}}, {"quantity": "the adiabatic ionisation energy, in eV", "methods_and_checks": ["Single points in PySCF, in a triple-zeta basis with diffuse functions (quadruple zeta for CCSD(T)), on ωB97X-D3(BJ) structures, with a shared spin–orbit shift and, unless the value is vertical, zero-point energy. A member may never have been made. Each ion has the lowest form that any start reached. Other isomers weren't searched for, and may lie lower. The check that follows covers only the members that are marked as within it. On 23 measured adiabatic ionisation energies of transition metals' compounds (small oxides, carbonyls, Cp compounds and three monofluorides), ωB97M-V is off by a mean of 0.22 eV (2.9%), which passes the limit of 5% that was set beforehand, as do its trends."], "members": [{"member": "MnO", "note": "In ωB97M-V, MnO⁺ is a mixture of spins (⟨S²⟩ is 6.81, against 6.00 for a pure quintet), and no energy is corrected for that.", "ωB97M-V": 8.49, "PBE0-D3(BJ)": 8.63, "r²SCAN-D4": 8.96, "B2GP-PLYP-D3(BJ)": 8.33, "CCSD(T)": 8.66}, {"member": "MnO2", "note": "The methods disagree on the spin of MnO2⁺: the singlet is lower in B2GP-PLYP-D3(BJ), by up to 2.97 eV. The relaxed MnO2⁺ is taken as the triplet in every method. The double hybrid lies 1.43 eV outside the other functionals' range for this value. Either side may be wrong, as where one determinant describes a species badly. Its own record has more doubts.", "ωB97M-V": 10.29, "PBE0-D3(BJ)": 10.31, "r²SCAN-D4": 10.1, "B2GP-PLYP-D3(BJ)": 11.74, "CCSD(T)": 10.02}, {"member": "MnO3", "note": "MnO3⁺ has 1 new O–O contact at a bonding distance (1.25 Å). So this value isn't comparable with an intact ion's. ωB97M-V is 1.32 eV from CCSD(T) for this value, so the main value is unsure. CCSD(T) is unsure, since its triples move it by 1.77 eV for this value. Its own record has more doubts.", "ωB97M-V": 10.16, "PBE0-D3(BJ)": 10.18, "r²SCAN-D4": 11.29, "B2GP-PLYP-D3(BJ)": 14.01, "CCSD(T)": 11.48}], "agreement": {"margin": 0.05, "all methods": {"on_each_member's_sign": {"agree": 3, "disagree": 0}, "on_each_pair's_order": {"agree": 2, "disagree": 1}}, "PBE0-D3(BJ) against ωB97M-V": {"on_each_member's_sign": {"agree": 3, "disagree": 0}, "on_each_pair's_order": {"agree": 3, "disagree": 0}, "mean_difference": 0.06, "mean_absolute_difference_as_percent_of_the_mean_size": 0.6, "mean_absolute_difference_in_changes_between_members_as_percent_of_their_mean_size": 6.7}, "r²SCAN-D4 against ωB97M-V": {"on_each_member's_sign": {"agree": 3, "disagree": 0}, "on_each_pair's_order": {"agree": 2, "disagree": 1}, "mean_difference": 0.47, "mean_absolute_difference_as_percent_of_the_mean_size": 6.2, "mean_absolute_difference_in_changes_between_members_as_percent_of_their_mean_size": 73.3}, "B2GP-PLYP-D3(BJ) against ωB97M-V": {"on_each_member's_sign": {"agree": 3, "disagree": 0}, "on_each_pair's_order": {"agree": 2, "disagree": 1}, "mean_difference": 1.71, "mean_absolute_difference_as_percent_of_the_mean_size": 18.9, "mean_absolute_difference_in_changes_between_members_as_percent_of_their_mean_size": 222.8}, "CCSD(T) against ωB97M-V": {"on_each_member's_sign": {"agree": 3, "disagree": 0}, "on_each_pair's_order": {"agree": 2, "disagree": 1}, "mean_difference": 0.407, "mean_absolute_difference_as_percent_of_the_mean_size": 6.1, "mean_absolute_difference_in_changes_between_members_as_percent_of_their_mean_size": 88.3}}}, {"quantity": "the adiabatic electron affinity, in eV", "methods_and_checks": ["Single points in PySCF, in a triple-zeta basis with diffuse functions (quadruple zeta for CCSD(T)), on ωB97X-D3(BJ) structures, with a shared spin–orbit shift and, unless the value is vertical, zero-point energy. A member may never have been made. Each ion has the lowest form that any start reached. Other isomers weren't searched for, and may lie lower. The check that follows covers only the members that are marked as within it. On 36 measured adiabatic electron affinities of transition metals' compounds (mostly oxides and carbonyls, with only two halides), ωB97M-V is off by a mean of 0.20 eV (9.8%), which passes the limit of 12% that was set beforehand, as do its trends."], "members": [{"member": "MnO", "note": "In the reference determinant of CCSD(T), MnO⁻ is a mixture of spins (⟨S²⟩ is 6.64, against 6.00 for a pure quintet), which makes CCSD(T) and B2GP-PLYP-D3(BJ) less sure.", "ωB97M-V": 1.48, "PBE0-D3(BJ)": 1.17, "r²SCAN-D4": 1.08, "B2GP-PLYP-D3(BJ)": 1.56, "CCSD(T)": 1.37}, {"member": "MnO2", "note": "In the reference determinant of CCSD(T), MnO2 is a mixture of spins (⟨S²⟩ is 4.20, against 3.75 for a pure quartet), which makes CCSD(T) and B2GP-PLYP-D3(BJ) less sure.", "ωB97M-V": 2.54, "PBE0-D3(BJ)": 2.43, "r²SCAN-D4": 2.15, "B2GP-PLYP-D3(BJ)": 2.42, "CCSD(T)": 2.25}, {"member": "MnO3", "note": "In the reference determinant of CCSD(T), MnO3 is a mixture of spins (⟨S²⟩ is 1.66, against 0.75 for a pure doublet), which makes CCSD(T) less sure.", "ωB97M-V": 3.81, "PBE0-D3(BJ)": 3.45, "r²SCAN-D4": 3.22, "B2GP-PLYP-D3(BJ)": 2.8, "CCSD(T)": 3.85}], "agreement": {"margin": 0.05, "all methods": {"on_each_member's_sign": {"agree": 3, "disagree": 0}, "on_each_pair's_order": {"agree": 3, "disagree": 0}}, "PBE0-D3(BJ) against ωB97M-V": {"on_each_member's_sign": {"agree": 3, "disagree": 0}, "on_each_pair's_order": {"agree": 3, "disagree": 0}, "mean_difference": -0.26, "mean_absolute_difference_as_percent_of_the_mean_size": 10.0, "mean_absolute_difference_in_changes_between_members_as_percent_of_their_mean_size": 10.7}, "r²SCAN-D4 against ωB97M-V": {"on_each_member's_sign": {"agree": 3, "disagree": 0}, "on_each_pair's_order": {"agree": 3, "disagree": 0}, "mean_difference": -0.46, "mean_absolute_difference_as_percent_of_the_mean_size": 17.6, "mean_absolute_difference_in_changes_between_members_as_percent_of_their_mean_size": 8.6}, "B2GP-PLYP-D3(BJ) against ωB97M-V": {"on_each_member's_sign": {"agree": 3, "disagree": 0}, "on_each_pair's_order": {"agree": 3, "disagree": 0}, "mean_difference": -0.35, "mean_absolute_difference_as_percent_of_the_mean_size": 15.5, "mean_absolute_difference_in_changes_between_members_as_percent_of_their_mean_size": 46.8}, "CCSD(T) against ωB97M-V": {"on_each_member's_sign": {"agree": 3, "disagree": 0}, "on_each_pair's_order": {"agree": 3, "disagree": 0}, "mean_difference": -0.12, "mean_absolute_difference_as_percent_of_the_mean_size": 5.6, "mean_absolute_difference_in_changes_between_members_as_percent_of_their_mean_size": 14.2}}}, {"quantity": "the peak of the total cross section for ionisation by electrons, in Å²", "methods_and_checks": ["The binary-encounter-Bethe (BEB) model, on PySCF's Hartree–Fock orbitals with its threshold moved to DFT's ionisation energy, or on G₀W₀'s levels from ωB97X-D3(BJ). Both have core potentials beyond Ne. On 1 measured peak cross section of a transition metal's compound, BEB on Hartree–Fock's levels is off by 0.30 Å² (2.0%), but that is too few to judge."], "members": [{"member": "MnO", "BEB on Hartree–Fock's levels": 5.17, "BEB on G₀W₀'s levels": 6.19}, {"member": "MnO2", "note": "In the reference determinant of CCSD(T), MnO2 is a mixture of spins (⟨S²⟩ is 4.20, against 3.75 for a pure quartet), which makes CCSD(T) and B2GP-PLYP-D3(BJ) less sure.", "BEB on Hartree–Fock's levels": 5.54, "BEB on G₀W₀'s levels": 6.69}, {"member": "MnO3", "note": "In the reference determinant of CCSD(T), MnO3 is a mixture of spins (⟨S²⟩ is 1.66, against 0.75 for a pure doublet), which makes CCSD(T) less sure.", "BEB on Hartree–Fock's levels": 6.3, "BEB on G₀W₀'s levels": 7.59}], "agreement": {"BEB on G₀W₀'s levels against BEB on Hartree–Fock's levels": {"on_each_member's_sign": {"agree": 3, "disagree": 0}, "on_each_pair's_order": {"agree": 3, "disagree": 0}, "mean_difference": 1.15, "mean_absolute_difference_as_percent_of_the_mean_size": 20.3, "mean_absolute_difference_in_changes_between_members_as_percent_of_their_mean_size": 23.9}}}, {"quantity": "the mean static electronic polarisability, in Å³", "methods_and_checks": ["ωB97M-V without its VV10 term, in PySCF, with all electrons in x2c-TZVPPall and diffuse functions. The polarisability is the electronic part alone, from the dipole in small static fields. The check that follows covers only the members that are marked as within it. On 16 measured polarisabilities (of hydrides, halides, three metallocenes and OsO4), ωB97M-V is off by a mean of 0.31 Å³ (3.6%), which passes the limit of 6% that was set beforehand, as do its trends."], "members": [{"member": "MnO", "ωB97M-V": 7.15}, {"member": "MnO2", "note": "In the reference determinant of CCSD(T), MnO2 is a mixture of spins (⟨S²⟩ is 4.20, against 3.75 for a pure quartet), which makes CCSD(T) and B2GP-PLYP-D3(BJ) less sure.", "ωB97M-V": 5.91}, {"member": "MnO3", "note": "In the reference determinant of CCSD(T), MnO3 is a mixture of spins (⟨S²⟩ is 1.66, against 0.75 for a pure doublet), which makes CCSD(T) less sure.", "ωB97M-V": 5.97}]}]}